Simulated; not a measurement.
{"formula": "Sr3Pt4Sn4", "space_group": "I-43m", "property": "Bader charges", "method": {"name": "r²SCAN, with Bader's analysis of the density", "program": "our DFT code", "known_error": "In our tests on over 100 crystals, our DFT code's and VASP's mean charges of an element differed by 0.01 e in the median, and by about 0.3 e at most, in perchlorates, where our DFT code's match a calculation with all the electrons."}, "notes": ["A Bader charge is not an oxidation state: in a salt it's usually smaller, and in an alloy it also counts how the atoms share the space.", "Our own script averages the atoms' charges, and gives any maximum of the density on a bond between two like atoms of a non-metal or metalloid to those atoms.", "Electrons between the atoms, as in an electride, count as an atom's unless the density has a maximum there.", "The values leave out spin–orbit coupling."], "values": {"mean_charges_e": {"Sr": 1.43, "Pt": -1.5, "Sn": 0.43}, "mean_basin_volumes_Å3": {"Sr": 21.3, "Pt": 32.8, "Sn": 23.0}}, "structure": {"cell": {"a": 8.311}, "sites": [["Sr", "6b", 0, 0.5, 0.5], ["Pt", "8c", 0.1746, 0.1746, 0.1746], ["Sn", "8c", 0.3529, 0.3529, 0.3529]], "relaxed_in": "r²SCAN", "starting_structure": "a calculated one from the Open Quantum Materials Database"}, "ground_state": {"method": "r²SCAN", "program": "our DFT code", "energy_above_hull_meV_per_atom": 87, "magnetic_order": "none"}, "run_times": {"this_property": ["Our DFT code, r²SCAN single point with Bader charges (11 atoms, 7×7×7 k-mesh): 27 s on 4 vCPUs (Intel Xeon)."]}}